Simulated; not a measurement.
{"formula": "YAgTeS", "space_group": "R-3m", "property": "electric field gradients and quadrupole couplings", "method": {"name": "r²SCAN+rVV10", "program": "dft", "known_error": "In our tests on 74 crystals, 83 quadrupole couplings of various elements lay typically 10% from the measured ones, and within 25% four times in five, though small ones can be far off."}, "notes": ["The gradients are for atoms at rest. Vzz is the tensor's principal value of largest size. A coupling is the size of eQVzz/h, for the isotope's tabulated quadrupole moment Q (Stone, IAEA, INDC(NDS)-0833, 2021).", "Spin–orbit coupling is left out, which can move the gradients at and beside Te. In our tests it moved some heavy elements' by next to nothing, and Bi's in Bi₂Se₃ by over half.", "The remaining notes are on the crystal's structure and ground state.", "r²SCAN+rVV10 puts Cu's and Ag's filled d levels too high, so such a compound's gap is typically 0.6 to 1.1 eV too narrow, and can close.", "With spin–orbit coupling a gap in r²SCAN+rVV10 is usually too narrow, so it needn't be nearer the real one than the gap without."], "structure": {"cell": {"a": 4.49, "c": 34.896}, "sites": [["Ag", "6c", 0, 0, 0.1886], ["Y", "6c", 0, 0, 0.3836], ["Te", "6c", 0, 0, 0.1076], ["S", "6c", 0, 0, 0.3039]], "relaxed_in": "r²SCAN+rVV10", "starting_structure": "a calculated one from the Alexandria database"}, "values": {"sites": {"Ag": {"Vzz_1e21_V_per_m2": -1.35, "asymmetry": 0.0}, "Y": {"Vzz_1e21_V_per_m2": 2.35, "asymmetry": 0.0}, "Te": {"Vzz_1e21_V_per_m2": 9.78, "asymmetry": 0.0}, "S": {"Vzz_1e21_V_per_m2": -1.17, "asymmetry": 0.0, "Vzz_axis": "along c (towards a neighbouring Y)", "isotope": "33S", "quadrupole_coupling_size_MHz": 1.96, "highest_NQR_line_MHz": 0.978}}}, "ground_state": {"method": "r²SCAN+rVV10", "program": "dft", "energy_above_hull_meV_per_atom": 28, "magnetic_order": "none"}, "notes_on_the_results": {"notes": ["By Löwdin's projections, S's p orbital along the axis of Vzz holds 1.62 electrons, and the two across it 1.60 each on average. These counts move charge from anions to cations, so they compare only between sites with like neighbours, and to about 0.03 electron. In our tests an imbalance of under 0.2 electron followed the gradient poorly."]}, "run_times": {"this_property": ["r²SCAN+rVV10 single point with electric field gradients (8 atoms, 242 k-points): 13 s on 4 vCPUs (AMD EPYC).", "r²SCAN+rVV10 single point (8 atoms, 242 k-points): 22 s on 4 vCPUs (AMD EPYC).", "Together these used 2.3 vCPU-minutes."]}}